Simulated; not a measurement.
{"formula": "C12H18BBrN3P", "space_group": "P-1", "property": "band gap", "method": {"name": "HSE06, without phonons or spin–orbit coupling, but for the values that name the coupling", "program": "dft", "known_error": "In our tests on crystals of molecules or rare-gas atoms, HSE06's gap was 2 to 4.6 eV narrower than our G₀W₀'s and 3.8 narrower than one measured band gap, though 0.3 above one edge of absorption."}, "notes": ["Coordinates of k are in the reciprocal axes of the conventional cell."], "structure": {"cell": {"a": 7.418, "b": 10.036, "c": 11.218, "alpha": 106.42, "beta": 104.25, "gamma": 105.87}, "sites": [["C", "2i", 0.0782, 0.3701, 0.184], ["C", "2i", 0.0959, 0.906, 0.8885], ["C", "2i", 0.1104, 0.0263, 0.848], ["C", "2i", 0.1563, 0.7304, 0.5458], ["C", "2i", 0.2246, 0.4727, 0.3015], ["C", "2i", 0.2231, 0.9243, 0.0108], ["C", "2i", 0.2574, 0.1652, 0.9292], ["C", "2i", 0.292, 0.1197, 0.5969], ["C", "2i", 0.3552, 0.7426, 0.526], ["C", "2i", 0.3702, 0.0631, 0.092], ["C", "2i", 0.3877, 0.1814, 0.0493], ["C", "2i", 0.414, 0.2865, 0.6472], ["H", "2i", -0.0031, 0.3831, 0.097], ["H", "2i", 0.0067, 0.012, 0.7546], ["H", "2i", 0.0056, 0.7011, 0.2493], ["H", "2i", 0.0494, 0.6151, 0.4997], ["H", "2i", 0.0874, 0.7976, 0.5038], ["H", "2i", 0.179, 0.7687, 0.6514], ["H", "2i", 0.1435, 0.1033, 0.6034], ["H", "2i", 0.1641, 0.669, 0.1283], ["H", "2i", 0.2097, 0.8329, 0.0453], ["H", "2i", 0.2524, 0.8709, 0.2749], ["H", "2i", 0.2683, 0.2594, 0.8987], ["H", "2i", 0.272, 0.0621, 0.4934], ["H", "2i", 0.3623, 0.0664, 0.6567], ["H", "2i", 0.3438, 0.3405, 0.5879], ["H", "2i", 0.4286, 0.681, 0.5737], ["H", "2i", 0.4287, 0.3418, 0.7501], ["H", "2i", 0.4587, 0.8592, 0.5684], ["H", "2i", 0.4706, 0.0775, 0.1869], ["B", "2i", 0.1696, 0.7366, 0.2388], ["P", "2i", 0.3313, 0.6721, 0.3528], ["N", "2i", 0.0494, 0.2368, 0.1971], ["N", "2i", 0.1732, 0.2556, 0.3172], ["N", "2i", 0.2776, 0.3971, 0.3796], ["Br", "2i", 0.4024, 0.6313, 0.8443]], "relaxed_in": "r²SCAN+rVV10", "starting_structure": "a measured one from the Crystallography Open Database"}, "values": {"band_gap_eV": 4.32, "gap_type": "indirect, but nearly direct", "valence_top_at": "zone-boundary point k = (0.5, 0, −0.5)", "conduction_bottom_at": "zone-boundary point k = (0, 0.5, 0)", "least_direct_gap_eV": 4.34, "least_direct_gap_at": "zone-boundary point k = (0.5, 0, −0.5)", "band_gap_with_spin_orbit_eV": 4.32}, "ground_state": {"method": "r²SCAN+rVV10", "program": "dft", "energy_above_hull_meV_per_atom": 291, "band_gap_eV": 3.55, "magnetic_order": "none"}, "notes_on_the_results": {"notes": ["Spin–orbit coupling doesn't change the gap in r²SCAN on this structure, and so is taken not to change HSE06's.", "The remaining notes are on the crystal's structure and ground state.", "Its volume ends 8% smaller than in the measured structure from which it began. The calculation leaves out thermal and zero-point expansion."]}, "run_times": {"this_property": ["HSE06 single point with band energies (72 atoms, 12 k-points, bands at 6 k-points): 38 s on 32 vCPUs (AMD EPYC).", "r²SCAN single point, 2 runs (72 atoms): 6 s (18 k-points) and 32 s (60 k-points) on 16 vCPUs.", "r²SCAN single point with band energies, 2 runs (72 atoms, 18 k-points): 12 s (bands at 52 k-points) and 23 s (bands at 66 k-points) on 16 vCPUs (AMD EPYC).", "r²SCAN+SOC single point with band energies (72 atoms, 18 k-points, with a search for the band edges over many further k-points): 28 s on 16 vCPUs (AMD EPYC).", "Together these used 47 vCPU-minutes.", "Of these, the runs added for a study of the band edges with spin–orbit coupling (methods run: r²SCAN, r²SCAN+SOC) used 27 vCPU-minutes.", "A calculation may also rest on runs that weren't added for it."]}}